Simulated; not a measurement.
{"formula": "Ba2ScCmO6", "space_group": "Fm-3m", "property": "band gap", "method": {"name": "HSE06, without phonons or spin–orbit coupling", "program": "The DFT code, with its own PAW data", "known_error": "We have no test on such magnets, and in our tests on four magnetic dioxides of actinides HSE06 missed the measured gap by 0.3 eV on average."}, "notes": ["HSE06 with spin–orbit coupling isn't set up here for magnets.", "The remaining notes are on the crystal's structure and ground state.", "Nearly all the compounds of Cm from which the hull is built are copies of like elements' compounds, so a missing competing phase is likelier than usual.", "A partly filled 5f shell has several states in r²SCAN, and a calculation can end in one that is up to 0.1 eV per atom above the lowest, with another gap and another ranking of the magnetic orders.", "The ground state's moments on curium are the spins alone, without the orbital moments that spin–orbit coupling brings. The real moments on curium, and their order, may be quite different, or they may vanish.", "r²SCAN can choose the wrong magnetic order in a metal."], "caution": "The crystal's structure or ground state is in some doubt; see the notes after the results.", "values": {"band_gap_eV": 0.26, "gap_type": null, "least_direct_gap_eV": null, "band_gap_with_spin_orbit_eV": null}, "structure": {"cell": {"a": 8.479}, "sites": [["Ba", "8c", 0.25, 0.25, 0.25], ["Sc", "4a", 0, 0, 0], ["Cm", "4b", 0.5, 0.5, 0.5], ["O", "24e", 0.2473, 0, 0]], "relaxed_in": "r²SCAN", "starting_structure": "a guess, made by putting other elements into another crystal's structure, with its cell estimated from like compounds, by learned potentials and a fit to DFT's volumes"}, "ground_state": {"method": "r²SCAN", "program": "dft", "energy_above_hull_meV_per_atom": 12, "band_gap_eV": 0.0, "band_gap_with_spin_orbit_eV": 0.0, "magnetic_order": "ferromagnetic"}, "notes_on_the_results": {"notes": ["By itself the majority spin has a gap of 0.26 eV, and the minority spin one of 4.94.", "The band edges were sought over the whole zone, but the least direct gap wasn't.", "HSE06's state is the lowest that the DFT code found in a search among other orbitals, spin states and valences, in the ground state's cell and magnetic order.", "It lies 10 meV per atom below the state that HSE06 reaches without a search, which has no gap.", "Its electrons have less symmetry than the structure, which wasn't relaxed in that state.", "A distortion would probably widen the gap.", "The search can miss a lower state, and doesn't try orders of the charges or orbitals that need a larger cell.", "The gap is from a k-mesh of 125 points, and changes by under 1% on one of 343.", "The remaining notes are on the crystal's structure and ground state.", "A distortion to a lower symmetry strains the crystal by up to 1.1% and shifts atoms by up to 0.04 Å, which is averaged out in the structure that is given.", "r²SCAN puts the filled 5f levels of curium too high and the empty ones too low, which can close a gap, and then makes its magnetic order unreliable. Such salts are usually insulators, so the real crystal may well have a gap."]}, "run_times": {"this_property": ["HSE06 single point (10 atoms, 5×5×5 k-mesh, spin-polarised): 59 s on 16 vCPUs (Intel Xeon).", "HSE06 search for a lower state of the electrons (10 atoms, 5×5×5 k-mesh, spin-polarised): 25 min on 16 vCPUs (Intel Xeon).", "HSE06 single point with a search for the band edges (10 atoms, 5×5×5 k-mesh, spin-polarised): 22 s on 16 vCPUs (Intel Xeon).", "HSE06 single point with a search for the band edges, on a denser k-mesh (10 atoms, 7×7×7 k-mesh, spin-polarised): 76 s on 16 vCPUs (Intel Xeon).", "Together these used 7.3 vCPU-hours."]}}